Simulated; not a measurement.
{"molecule": "AlMe3(AsH3)", "what": "The cross section and rate for the ionisation of (arsine)trimethylaluminium by electrons, with its polarisability, in the gas", "formula": "C3H12AlAs", "ligands": {"Me": "methyl", "AsH3": "arsine"}, "about": "Each species is calculated as one molecule in vacuum, in its lowest form found. Molecules are chosen to fill series, and some have never been made.", "series": ["The ions of MMe3(AsH3), in the gas", "The ions of Al(AsH3)X3, in the gas", "The ions of AlMe3L (L neutral), in the gas", "The ions of AlMeₙ(AsH3), in the gas"], "method": {"structure": "The lowest form found of the neutral, a singlet, from starts that the learned potential OrbMol-v2 proposed. It was relaxed in ωB97X-D3(BJ), in PySCF.", "cross_section": "The binary-encounter-Bethe (BEB) model of Kim and Rudd (Phys. Rev. A 50, 3954), a formula with no fitted constant, on the binding and kinetic energies of Hartree–Fock orbitals from PySCF 2.15.1. Those are in def2-TZVP. The level with the largest share (98%) of the orbital that ωB97X-D3(BJ)'s ion lacks is moved to ωB97M-V's vertical ionisation energy, as is any that lies above that, and the others keep Hartree–Fock's energies, which are often too deep. The rates depend strongly on those levels, so they're rougher than the peak. It's the total over all the ions that a collision gives, but leaves out excitation followed by autoionisation. Orbitals of like energies are listed together. Atoms beyond Ne have that basis uncontracted, and SBKJC core potentials, after Huo and Kim (Chem. Phys. Lett. 319, 576). Ionisation from those cores is left out.", "on_G₀W₀'s_levels": "The same sum, on ωB97X-D3(BJ)'s orbitals in that basis, with their binding energies from PySCF's G₀W₀ (density-fitted, by analytic continuation), and with no level moved. Each estimates a band of the photoelectron spectrum, without spin–orbit coupling, though beyond about 20 eV a real band often breaks up into satellites. Levels that DFT puts deeper than 40 eV only keep DFT's energies, and are marked so. A level's make-up is Löwdin's, in the free atoms' orbitals.", "dipole_and_polarisability": "ωB97M-V without its VV10 term, in PySCF, with all electrons in x2c-TZVPPall and diffuse functions. The polarisability is the electronic part alone, from the dipole in small static fields."}, "checks_against_measurements": ["On 13 measured peak cross sections of main-group molecules (etchants, CO2 and halides of Si, Ga, Ge and Sn), BEB on Hartree–Fock's levels is off by a mean of 1.54 Å² (20.6%), and it misses the limits that were set beforehand (20% in values, 50% in their differences, and 85% of those with the right sign). Its mean signed error is -9.8%, and its largest is 3.71 Å². Its differences between related molecules are 38% off, and 10 of the 11 that are clearly not zero have the right sign. On those 13, BEB on G₀W₀'s levels is off by 22.7%, and misses the limits too. On 7 more (alcohols, oxides of nitrogen and C2H2), which are too few to judge, the two are off by 12.5% and 20.6%, or 16.1% and 19.5% with a rough value for SiMe4.", "The rates, and the cross sections away from the peak, aren't checked.", "On 240 measured photoelectron bands up to 20 eV, of 50 small closed-shell molecules with no metal (matched in order), G₀W₀ is off by a mean of 0.24 eV (1.6%) and at most 1.0 eV, which passes the limit of 3% that was set beforehand. On 58 measured first bands of closed shells, many with heavy atoms, G₀W₀ is off by a mean of 0.15 eV (1.3%) and at most 0.5 eV, which passes the limit of 3% that was set beforehand. Radicals' aren't checked.", "On 16 measured polarisabilities (of hydrides, halides, three metallocenes and OsO4), ωB97M-V is off by a mean of 0.31 Å³ (3.6%), which passes the limit of 6% that was set beforehand, as do its trends. It had no case like this one, so this counts as unchecked."], "vertical_ionisation_energy_eV": {"ωB97M-V": 9.23, "PBE0-D3(BJ)": 8.92, "r²SCAN-D4": 8.74, "B2GP-PLYP-D3(BJ)": 9.16, "CCSD(T)": 9.33}, "Hartree–Fock_orbitals_[binding_eV,kinetic_eV,electrons]": [[10.2, 27.3, 4, "moved to the ionisation energy"], [11.0, 19.0, 2], [13.8, 25.1, 6], [14.0, 20.3, 2], [14.2, 23.7, 4], [14.5, 18.8, 2], [14.8, 15.3, 4], [24.0, 13.9, 2], [24.1, 32.3, 4], [24.7, 26.1, 2], [303.9, 435.9, 6]], "BEB_cross_section_Å²": {"10 eV": 0.268, "12 eV": 1.13, "15 eV": 2.96, "20 eV": 7.52, "30 eV": 13.3, "50 eV": 17.3, "70 eV": 17.7, "100 eV": 16.7, "200 eV": 12.7, "500 eV": 7.16, "1000 eV": 4.27}, "its_peak": {"eV": 65, "Å²": 17.8}, "BEB_rate_coefficient_for_Maxwellian_electrons_m³_per_s": {"kT = 2 eV": {"value": 5.8e-16, "with_the_methods'_highest_and_lowest_ionisation_energies": [5.5e-16, 7.5e-16]}, "kT = 3 eV": {"value": 4.4e-15, "with_the_methods'_highest_and_lowest_ionisation_energies": [4.3e-15, 5.1e-15]}, "kT = 5 eV": {"value": 2.7e-14, "with_the_methods'_highest_and_lowest_ionisation_energies": [2.7e-14, 3e-14]}, "kT = 10 eV": {"value": 1.3e-13, "with_the_methods'_highest_and_lowest_ionisation_energies": [1.3e-13, 1.4e-13]}}, "on_G₀W₀'s_levels": {"G₀W₀_levels_[binding_eV,kinetic_eV,electrons,make-up]": [[9.5, 28.0, 4, "76% C 2p"], [10.6, 19.8, 2, "40% As 4p, 29% C 2p"], [13.1, 25.7, 6, "58% C 2p, 39% H 1s"], [13.2, 21.9, 2, "59% C 2p, 27% H 1s"], [13.4, 24.2, 4, "58% C 2p, 38% H 1s"], [13.6, 16.8, 2, "39% C 2p, 25% As 4p"], [14.2, 15.2, 4, "50% H 1s, 44% As 4p"], [21.2, 33.2, 4, "51% C 2s, 39% H 1s"], [21.4, 29.5, 2, "47% C 2s, 39% H 1s"], [21.8, 11.1, 2, "55% As 4s, 33% H 1s"], [278.1, 435.5, 6, "99% C 1s", "DFT's"]], "BEB_cross_section_Å²": {"10 eV": 0.147, "12 eV": 1.02, "15 eV": 3.39, "20 eV": 8.23, "30 eV": 14.5, "50 eV": 18.6, "70 eV": 19.0, "100 eV": 17.8, "200 eV": 13.4, "500 eV": 7.56, "1000 eV": 4.5}, "its_peak": {"eV": 64, "Å²": 19.0}, "BEB_rate_coefficient_for_Maxwellian_electrons_m³_per_s": {"kT = 2 eV": 5.7e-16, "kT = 3 eV": 4.6e-15, "kT = 5 eV": 2.9e-14, "kT = 10 eV": 1.5e-13}, "agreement": "Its first level, at 9.53 eV, is 3% above ωB97M-V's vertical ionisation energy. Its peak is 7% above that on Hartree–Fock's levels, and its rate at kT = 3 eV is 5% above theirs."}, "in_ωB97M-V": {"dipole_moment_D": 3.05, "mean_polarisability_Å³": 15.2}, "atoms_in_ωB97X-D3(BJ)_Å": "Al 0.000 0.000 0.000; C 1.521 -0.977 -0.786; H 1.718 -1.904 -0.217; H 1.340 -1.284 -1.830; H 2.460 -0.395 -0.767; C -1.825 -0.643 -0.378; H -2.600 0.111 -0.154; H -2.058 -1.524 0.247; H -1.960 -0.959 -1.427; C 0.304 1.052 1.639; H 1.259 1.606 1.622; H -0.501 1.780 1.837; H 0.346 0.386 2.520; As -0.004 2.034 -1.703; H 1.213 2.914 -1.829; H -0.209 1.784 -3.176; H -1.021 3.137 -1.557", "run_times": ["ωB97X-D3(BJ) relaxations of a neutral species, with its vibrations, and its single points in four functionals and with spin–orbit coupling, and its ions at that structure, its Hartree–Fock orbitals and its dipole in small fields, in PySCF (17 atoms): 694 s on 8 vCPUs (AMD EPYC).", "ωB97X-D3(BJ) single points of a neutral and its cation, with the neutral's Hartree–Fock orbitals and G0W0 levels, in PySCF (17 atoms): 96 s on 4 vCPUs (AMD EPYC)."]}